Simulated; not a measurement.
{"formula": "Zr2Ni", "space_group": "I4/mcm", "property": "a first look at the mean thermal expansion and, from orthorhombic up, each axis's", "method": {"name": "quasi-harmonic phonons in a learned potential, starting from the crystal as relaxed in r²SCAN", "program": "the learned potential PET-OMat", "settings": {"potential": "PET-OMat"}, "run_in": "PET-OMat", "by_quantity": ["bulk modulus: PET-OMat, Reuss's bound at 300 K, on a structure that the potential relaxed and DFT didn't", "Grüneisen parameter: PET-OMat, quasi-harmonic to first order, on a structure that the potential relaxed and DFT didn't, at 300 K", "heat capacity: PET-OMat, quasi-harmonic to first order, at constant pressure, on a structure that the potential relaxed and DFT didn't, at 300 K", "linear thermal expansion: PET-OMat, quasi-harmonic to first order, on a structure that the potential relaxed and DFT didn't, at 300 K; a mean over directions", "mean linear thermal expansion: PET-OMat, quasi-harmonic to first order, on a structure that the potential relaxed and DFT didn't; a mean over directions"], "in_general": "The potential, not DFT, relaxes the crystal, whose phonons are calculated with it pulled and pushed. Grüneisen's relation gives the expansion, at the volume of 0 K. A potential's phonons can change erratically with strain. Which axis expands most is often wrong. The potential gives the forces and stresses. Our own scripts relax the crystal and take its compliance and force constants by finite differences, phonopy interpolates those, and the scripts sum over the modes.", "caveats": ["This first-order formula was chosen here over the full quasi-harmonic one because it matched measured expansions better, and this crystal may have been among those compared."]}, "caution": "Some of these results are doubtful; see the notes after them.", "values": {"mean_linear_thermal_expansion_at_300_K_by_a_learned_potential_in_10⁻⁶/K": 10.1, "mean_linear_thermal_expansion_from_300_to_1000_K_by_a_learned_potential_in_10⁻⁶/K": 10.4, "mean_Grüneisen_parameter_at_300_K_by_a_learned_potential": 1.53, "thermal_pressure_coefficient_at_300_K_by_a_learned_potential_in_MPa/K": 3.29, "Reuss_bulk_modulus_at_300_K_by_a_learned_potential_in_GPa": "107.4 (and 109.4 at 0 K without vibrations)", "heat_capacity_at_constant_pressure_at_300_K_by_a_learned_potential_in_J/(K·mol_of_atoms)": 24.3, "thermal_expansion_along_a_at_300_K_by_a_learned_potential_in_10⁻⁶/K": 8.5, "thermal_expansion_along_b_at_300_K_by_a_learned_potential_in_10⁻⁶/K": 8.5, "thermal_expansion_along_c_at_300_K_by_a_learned_potential_in_10⁻⁶/K": 13.2}, "structure": {"cell": {"a": 6.472, "c": 5.245}, "sites": [["Zr", "8h", 0.1644, 0.6644, 0], ["Ni", "4a", 0, 0, 0.25]], "relaxed_in": "r²SCAN", "starting_structure": "a measured one from the Crystallography Open Database"}, "notes_on_the_results": {"notes": ["Thermal expansion, quasi-harmonic to first order, in the learned potential PET-OMat, which learned PBE. The potential itself relaxed the crystal, to 18.45 Å³ per atom, and every value here is for that structure, which DFT didn't relax. The phonons are on a dense mesh, with the crystal pulled and pushed a little. The axes are those of its cell in I4/mcm, with a = 6.50 and c = 5.23 Å. The values along them are very unsure: the length of our pulls alone can part two equivalent directions by 10 × 10⁻⁶/K, as it did when hcp Zr was treated as orthorhombic. It leaves out electrons, spins, defects, melting and other changes of phase, and any anharmonicity beyond the modes' shift with strain.", "At 300 K the mean linear coefficient is 10.1 × 10⁻⁶/K: 8.5 across c and 13.2 along c. The mean coefficient is 7.4 at 100 K, 9.6 at 200 K, 10.3 at 400 K, 10.4 at 500 K, 10.4 at 700 K, 10.5 at 1000 K and 10.5 at 1300 K, and averages 10.4 from 300 to 1000 K. The modes and the stiffness are kept as at 0 K, so a real crystal's coefficient usually rises further when hot.", "At 300 K the coefficient is the mean Grüneisen parameter, 1.53, times the heat capacity, 2.15 J/(K cm³), over three times the bulk modulus, 108.7 GPa by Reuss's bound, all at the volume that zero-point motion gives at 0 K. The first two multiply to the thermal pressure coefficient, by which the pressure rises at fixed volume: 3.29 MPa/K.", "The lowest third of the modes, at 90 cm⁻¹ on average and with 86% of their kinetic energy on Zr, have a Grüneisen parameter of 1.32, and add 3.0 × 10⁻⁶/K to the mean coefficient. For the middle third (137 cm⁻¹, 76% on Zr) those are 1.23 and 2.7, and for the highest (181 cm⁻¹, 62% on Ni) 2.05 and 4.4.", "If the cell were held, the thermal pressure would grow by 3.32 across c and 3.25 along c, in MPa/K. The compliances that turn that into strain, at the volume of 0 K, are S₁₁ + S₁₂ = 5.78, S₁₃ = −3.29 and S₃₃ = 10.8 per TPa.", "Zero-point motion changes the static crystal's volume by +0.33%, and warming to 300 K by a further +0.66%. That takes the bulk modulus from the static crystal's 109.4 GPa to 107.4. The heat capacity at 300 K is 24.0 J/(K·mol of atoms) at constant volume, and 24.3 at constant pressure."], "on_the_method": {"caveats": ["The phonons are on a dense mesh, with the crystal pulled and pushed a little. The axes are those of its cell in I4/mcm, with a = 6.50 and c = 5.23 Å. The values along them are very unsure: the length of our pulls alone can part two equivalent directions by 10 × 10⁻⁶/K, as it did when hcp Zr was treated as orthorhombic. It leaves out electrons, spins, defects, melting and other changes of phase, and any anharmonicity beyond the modes' shift with strain."]}}, "run_times": {"this_calculation": ["The learned potential PET-OMat, relaxation (6 atoms): 8 s on 4 vCPUs (AMD EPYC).", "The learned potential PET-OMat, relaxation, and quasi-harmonic phonons in supercells (6-atom unit cell): 52 s on 4 vCPUs (AMD EPYC).", "Together these used 4.0 vCPU-minutes."]}}